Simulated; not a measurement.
{"formula": "NbV6Sn6", "space_group": "P6/mmm", "property": "relaxed structure and formation energy", "method": {"name": "r²SCAN", "program": "dft", "known_error": "On magnetic metals in our tests, it missed measured formation enthalpies by 0.08 eV per atom and volumes by 2% on average. Its competing phases and elements may have used any of our builds. Put on one zero, their energies agreed within 0.13 meV per atom in nine of ten, but about one magnetic run in fifty ended in another state."}, "notes": ["A learned potential took the relaxation's first steps, and DFT finished it. No distortion of lower symmetry was looked for, except any that an order of spins or orbitals brings, so the crystal may be unstable against one.", "The values with spin–orbit coupling rest on a further run, with no atom moved and the spins started along c. All the others leave it out.", "The hull is built from a list of measured and predicted phases of these elements, in the same method. Most of those were relaxed by a learned potential and then loosely by DFT, which in a few left the potential's cell as it was.", "In our tests the cohesive energies of 22 transition metals missed by 0.4 eV per atom on average, and a compound carries its elements' errors in proportion.", "The states at the Fermi level are averaged over about 0.1 eV.", "A label such as Sn1 counts that element's sites, in the structure's order.", "The formation energy is relative to bcc Nb, bcc V and grey Sn.", "Our list of phases has no other structure of this formula, so none was compared.", "r²SCAN puts grey tin, the reference for Sn, about 0.1 eV per atom too far below white tin, the metal (against the real difference in Mehl et al., arXiv:2010.07168). So a metal's formation energy can be about 0.1 eV too high for each Sn atom, as our fit to measured intermetallics also finds, with a wide scatter. That changes its energy above the hull only where elemental Sn is a competing phase.", "r²SCAN can give a metal moments that are too large, or that the real one lacks, and can choose the wrong order."], "caution": "Some of these results are doubtful; see the notes after them.", "structure": {"cell": {"a": 5.416, "c": 9.266}, "sites": [["Nb", "1a", 0, 0, 0], ["V", "6i", 0.5, 0, 0.2479], ["Sn", "2c", "1/3", "2/3", 0], ["Sn", "2d", "1/3", "2/3", 0.5], ["Sn", "2e", 0, 0, 0.3077]], "relaxed_in": "r²SCAN", "before_relaxation": {"source": "a guess, made by putting other elements into another crystal's structure, and relaxing or resizing it with learned potentials", "space_group": "P6/mmm", "cell": {"a": 5.382, "c": 9.286}, "sites": [["Nb", "1a", 0, 0, 0], ["V", "6i", 0.5, 0, 0.2482], ["Sn", "2c", "1/3", "2/3", 0], ["Sn", "2d", "1/3", "2/3", 0.5], ["Sn", "2e", 0, 0, 0.3042]]}}, "values": {"formation_energy_eV_per_atom": -0.13, "energy_above_hull_meV_per_atom": 14, "cohesive_energy_eV_per_atom": 4.29, "band_gap_eV": 0.0, "states_at_fermi_level_per_eV_per_atom": 0.42, "unenhanced_sommerfeld_coefficient_mJ_per_K2_per_mol_of_atoms": 0.98, "density_g_per_cm3": 7.84, "volume_Å3_per_atom": 18.11, "magnetic_order": "ferrimagnetic", "kind_of_order_is_decided_in_this_method": true, "net_moment_μB_per_formula_unit": 1.09, "formation_energy_with_spin_orbit_eV_per_atom": -0.129, "band_gap_with_spin_orbit_eV": 0.0, "states_at_fermi_level_with_spin_orbit_per_eV_per_atom": 0.41, "dimensions_of_bonding": 3, "is_polar": false, "nearest_neighbours_Å": {"V–V": 2.71, "V–Sn": 2.76, "Nb–Sn": 2.85}, "neighbours": {"Nb": "8 Sn (2 at 2.85 and 6 at 3.13 Å)", "V": "4 V at 2.71 Å and 6 Sn (2 at 2.76, 2 at 2.78 and 2 at 2.81 Å)", "Sn1": "6 V at 2.78 Å, 3 Sn at 3.13 Å and 3 Nb at 3.13 Å", "Sn2": "6 V at 2.81 Å and 9 Sn (3 at 3.13 and 6 at 3.60 Å)", "Sn3": "6 V at 2.76 Å, 1 Nb at 2.85 Å and 7 Sn (1 at 3.56 and 6 at 3.60 Å)"}, "shortest_distances_of_other_pairs_Å": {"Nb–V": 3.55}, "lowest_mixture_of_other_formulas": [{"formula": "V2Sn", "space_group": "I4/mmm", "share_of_atoms": 0.692, "formation_energy_eV_per_atom": -0.17, "structure_is_from": "OQMD"}, {"formula": "NbSn2", "space_group": "Fddd", "share_of_atoms": 0.231, "formation_energy_eV_per_atom": -0.114, "structure_is_from": "the Materials Project"}, {"formula": "Sn", "share_of_atoms": 0.077}], "energy_above_that_mixture_meV_per_atom": 14}, "notes_on_the_results": {"notes": ["The relaxed crystal is itself among the listed phases, one built by analogy with a form of ZrMn₆Sn₆.", "In its magnetic order, a distortion strains the crystal by up to 0.3%, which is averaged out in the structure that is given."]}, "run_times": {"relaxation_and_ground_state": ["The learned potential PET-OMat, first guess at the structure, which DFT may not use (13 atoms): 10 s on 4 vCPUs (AMD EPYC).", "r²SCAN single point, 5 runs (13 atoms): from 12 s (320 k-points, light settings) to 45 s (320 k-points, spin-polarised, light settings) on 4 vCPUs (AMD EPYC), summing to 2.4 min.", "r²SCAN single point, 13 runs (spin-polarised): from 14 s (13 atoms, 384 k-points, light settings) to 1.8 min (26 atoms, 300 k-points) on 16 vCPUs (AMD EPYC), summing to 7.0 min.", "r²SCAN relaxation, 4 runs (spin-polarised): from 19 s (13 atoms, 196 k-points, 5 steps) to 57 s (26 atoms, 90 k-points, 6 steps) on 16 vCPUs (AMD EPYC), summing to 2.0 min.", "r²SCAN single point, 5 runs (spin-polarised, light settings): from 40 s (13 atoms, 320 k-points) to 3.7 min (26 atoms, 160 k-points) on 16 vCPUs (AMD EPYC), summing to 11 min.", "r²SCAN single point (13 atoms, 75 k-points, spin-polarised): 65 s on 4 vCPUs (AMD EPYC).", "r²SCAN single point with band energies (13 atoms, 600 k-points, bands at 154 k-points, spin-polarised): 67 s on 16 vCPUs (AMD EPYC).", "r²SCAN single point with density of states (13 atoms, 108 k-points, 864-point k-mesh for the density of states, spin-polarised): 25 s on 16 vCPUs (AMD EPYC).", "r²SCAN+SOC single point with density of states (13 atoms, 108 k-points, 864-point k-mesh for the density of states): 75 s on 16 vCPUs (AMD EPYC).", "Together these used 6.2 vCPU-hours."]}}